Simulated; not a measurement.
{"formula": "V4Ga3", "space_group": "I4/mmm", "property": "orbital make-up of the electronic states", "method": {"name": "r²SCAN, with Löwdin's projections of the states", "program": "our DFT code", "known_error": "In our tests on 61 crystals, our DFT code and VASP agreed within 0.05 eV on a centre and 1 point on a share nine times in ten, but another choice of orbitals often changes a share by 10 to 60% of itself, and typically moves a centre by 0.1 eV, or by 0.3 for an early metal's d and 0.7 for a metal's p."}, "notes": ["Our DFT code projects the states on free atoms' orbitals, made orthogonal by Löwdin's method, and our own script averages over energy, so counts and shares are approximate.", "A shell's centre is the mean energy of the middle 80% of its filled states, over all its element's atoms, and its marks are the means around their 10% and 90% points. Its count includes its share of the bonds, so a formally empty shell has one too.", "Energies are from the Fermi level, and states are counted down to −17 eV. A shell may have gaps between its marks, so its centre is a mean and needn't be a level. Weight in a distant band can pull a mark far out, and the centre too.", "Densities of states are of both spins, and are converged to about 5%, except beside narrow peaks and in dips. Those at the Fermi level are averaged over about 0.1 eV, so beside a steep edge they take in its tail.", "The rest of the states lies in shells that aren't named, such as most elements' outer s, or in no orbital, as between the atoms. Most metals' empty p shells aren't projected on, so their neighbours' counts and shares take in part of that weight.", "The remaining notes are on the crystal's structure and ground state.", "r²SCAN can give a metal moments that are too large, or that the real one lacks, and can choose the wrong order.", "r²SCAN's large moments on V made several metals' volumes over 5% too large in our tests."], "values": {"filled_shells": {"V 3d": {"electrons_per_atom": 3.9, "centre_eV": -1.23, "lower_mark_eV": -3.3, "upper_mark_eV": -0.3}, "Ga 4s": {"electrons_per_atom": 1.1, "centre_eV": -6.42, "lower_mark_eV": -9.5, "upper_mark_eV": -2.3}, "Ga 4p": {"electrons_per_atom": 2.3, "centre_eV": -3.13, "lower_mark_eV": -7.6, "upper_mark_eV": -0.7}}, "states_at_the_fermi_level_per_eV_per_atom": 0.76, "mean_states_per_eV_per_atom_in_ranges_from_the_fermi_level": {"−1.5 to 0 eV": 1.26, "−0.3 to 0 eV": 0.95, "0 to 0.3 eV": 0.46, "0 to 1.5 eV": 0.45}, "shares_at_the_fermi_level_percent": {"V 3d": 87, "Ga 4p": 7, "Ga 4s": 2, "the rest": 4}, "states_at_the_fermi_level_per_eV_per_atom_of_its_element": {"V 3d": 1.16, "Ga 4s": 0.035, "Ga 4p": 0.13}}, "structure": {"cell": {"a": 3.241, "c": 19.275}, "sites": [["V", "4e", 0, 0, 0.1396], ["V", "4e", 0, 0, 0.425], ["Ga", "2a", 0, 0, 0], ["Ga", "4e", 0, 0, 0.2876]], "relaxed_in": "r²SCAN", "starting_structure": "a calculated one from the Alexandria database"}, "ground_state": {"method": "r²SCAN", "program": "our DFT code", "energy_above_hull_meV_per_atom": 75, "magnetic_order": "antiferromagnetic"}, "notes_on_the_results": {"notes": ["Within 1.5 eV of the Fermi level the density of states, per eV and atom and averaged over about 0.1 eV, is highest (1.80) at −0.70 eV. It stays above half of that from −1.38 to −0.08 eV. Within 1.5 eV of the Fermi level it is lowest (0.19) at +0.40 eV."]}, "run_times": {"this_property": ["Our DFT code, r²SCAN single point with density of states (14 atoms, 363 k-points, 1,600-point k-mesh for the density of states, spin-polarised): 57 s on 16 vCPUs (AMD EPYC)."]}}